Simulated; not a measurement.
{"formula": "Ba2Zn2AsPO", "space_group": "Cm", "property": "lattice thermal conductivity", "of": {"temperature_K": 600}, "method": {"name": "the phonons' Boltzmann equation with three-phonon, four-phonon and isotope scattering, and wave-like tunnelling between branches, on forces from r²SCAN", "program": "The DFT code, phono3py 4.13 and FourPhonon 1.3, with our own scripts for the force constants", "known_error": "In our tests near 300 K, some in PBEsol, crystals that were too anharmonic for this method or had imaginary modes came out at 0.3 to 4 times the measured value."}, "notes": ["As and P are ordered here on sites with like surroundings, over which a real sample may mix them at random. The conductivity is the ordered model's. Scattering by disorder is left out, so the disordered alloy's may be several times lower, above all where it mixes unlike masses.", "An element's sites are numbered in the order in which the structure lists them.", "Wavevectors q are in the reciprocal axes of the conventional cell.", "The remaining notes are on the crystal's structure and ground state.", "The gap of an oxide of Zn, Cd, In or tetravalent Sn in r²SCAN is often half the real one."], "caution": "Some of these results are doubtful; see the notes after them.", "structure": {"cell": {"a": 12.127, "b": 4.076, "c": 7.43, "beta": 122.44}, "sites": [["Ba", "2a", 0, 0, 0], ["Ba", "2a", 0.0906, 0, 0.5762], ["Zn", "2a", 0.3505, 0, 0.1974], ["Zn", "2a", 0.7364, 0, 0.3608], ["As", "2a", 0.355, 0, 0.5588], ["P", "2a", 0.7386, 0, 0.023], ["O", "2a", 0.5437, 0, 0.2831]], "relaxed_in": "r²SCAN", "starting_structure": "a calculated one from the Open Quantum Materials Database"}, "values": {"conductivity_W_per_m_K": null}, "ground_state": {"method": "r²SCAN", "program": "dft", "energy_above_hull_meV_per_atom": 37, "magnetic_order": "none"}, "notes_on_the_results": {"notes": ["The conductivity isn't settled, since in displacements as large as thermal motion's at 600 K the cubic forces are 32.3% of the harmonic ones, and we trust force constants of the lattice at rest only up to 30%. Its phonons' widths are on average 7.4% of their frequencies. The fitted force constants give no imaginary phonon.", "The solution itself came to 1.24 W/(m K), as a mean over directions. That and the figures below may be far off, and count as no values. In our tests, crystals that were too anharmonic mostly came out at 0.4 to 0.9 times their measured conductivities, but CuI at 4 times. The force constants were fitted to the forces in 206 randomly displaced supercells, with Born charges found by perturbation theory with r²SCAN.", "By direction, the solution came to 1.29 W/(m K) along a, 1.54 along b and 1.02 along c, and its principal values are 0.91, 1.29 and 1.54. The lowest lies 1° from the normal to a and b.", "The heat capacity is 1.84 MJ/(m³ K). In displacements as large as classical thermal motion's, the cubic forces are 32% of the harmonic ones. The strongest bonds set that figure, which says little of a loosely held atom. Over all the modes, most of which carry little heat, the phonons' widths are on average 7.4% of their frequencies. Four-phonon collisions make 13% of the scattering of those that carry the heat.", "Half of the heat is carried by phonons below 41 cm⁻¹, and nine tenths below 96, in a spectrum that reaches 446 and whose widest gap runs from 317 to 377. Half is carried by free paths of over 15 nm, in modes that hold 0.67% of the heat capacity. Half is carried by phonons that are faster than 2.2 km/s, and half by those that live longer than 5.9 ps. These medians follow whichever modes still carry the heat, so more scattering can raise them.", "By frequency, in steps of 20 cm⁻¹ from zero, the shares of the heat are 14, 35, 24, 12, 5, 4 and 2%, with 4% above 140. By branch, counted from the lowest at each wavevector, the first 6 carry 24, 29, 28, 3, 4 and 2%, and the other 15 together 10%.", "These are the 8 modes with the largest shares of the heat on this mesh of 1,530 wavevectors, each with its number of equivalent wavevectors, its frequency, speed and lifetime, and their joint share: branch 3 at q = (0, 1/17, 0), ×2, 23 cm⁻¹, 4.7 km/s, 28 ps, 3.1%; branch 3 at q = (1/5, 0, 0), ×2, 29 cm⁻¹, 4.4 km/s, 17 ps, 2.1%; branch 1 at q = (0, 1/17, 1/9), ×4, 16 cm⁻¹, 2.1 km/s, 46 ps, 2.1%; branch 3 at q = (1/5, 0, −1/9), ×2, 27 cm⁻¹, 4.4 km/s, 17 ps, 2.1%; branch 3 at q = (1/5, 1/17, −1/9), ×4, 32 cm⁻¹, 4.0 km/s, 12 ps, 2.1%; branch 3 at q = (0, 0, 1/9), ×2, 22 cm⁻¹, 3.7 km/s, 22 ps, 1.9%; branch 3 at q = (1/5, 1/17, 0), ×4, 36 cm⁻¹, 4.3 km/s, 9.2 ps, 1.8%; branch 2 at q = (0, 1/17, 1/9), ×4, 19 cm⁻¹, 2.6 km/s, 24 ps, 1.7%. The modes nearest Γ also stand for the longer waves that the mesh misses, so their shares, and those of the lowest frequencies, depend on the mesh.", "It would be 15% higher without four-phonon scattering, the same with one isotope of each element, and 1% lower by relaxation times, which treat every collision as resisting the flow. Tunnelling between modes gives 15% of it, or 0.19 W/(m K), which is left out of the shares of the heat above. Our own correction for the longest sound waves, which phono3py's mesh samples poorly, gives 11% of the conductivity. In grains of 100 nm, whose walls scatter every phonon, it is 1.02 W/(m K), or 82% as much. That includes 0.19 W/(m K) of tunnelling, which was calculated again with the walls' scattering added to the modes' widths. Of the heat in those grains, tunnelling aside, half is carried below 48 cm⁻¹ and nine tenths below 106, and the lowest three branches carry 76%. With tunnelling, the conductivity within such a grain is 1.04 W/(m K) along a, 1.29 along b and 0.83 along c. Tunnelling isn't calculated again for the mean values without four-phonon scattering and with one isotope of each element, but is held at 0.19 W/(m K).", "By the fitted force constants, the lowest optical mode at Γ is 60 cm⁻¹, moving the atoms mostly along b, with 99% of its kinetic energy on Ba (57% on Ba2 and 42% on Ba1); and the lowest mode of the waves that double the cell, at q = (0, 0, 1/2), is 39 cm⁻¹, moving the atoms mostly along b, with 66% of its kinetic energy on Ba (44% on Ba2 and 22% on Ba1) and 20% on Zn. Under 40 cm⁻¹ the fit can be off by tens of cm⁻¹, and can hide a weak instability. A mode can be low because its atoms are heavy, so these shares needn't show which atom is held most loosely.", "At 600 K its phonons are strongly damped. Heat then also shifts their frequencies, which is left out, and can change the value by a third or more.", "A separate calculation of its harmonic spectrum, by frozen waves, found no imaginary mode at its own wavevectors."]}, "run_times": {"this_property": ["Drawing of randomly displaced supercells: 1 s on 4 vCPUs (Intel Xeon).", "r²SCAN single point, 174 runs: from 9 s (21 atoms, 12 k-points) to 35 s (28 atoms, 12 k-points) on 4 vCPUs (AMD EPYC), summing to 60 min.", "r²SCAN single point, 36 runs: from 7 s to 16 s (both of those: 35 atoms, 12 k-points) on 16 vCPUs, summing to 6.0 min.", "r²SCAN DFPT permittivity and Born charges with their ground state (7 atoms, 144 k-points, 735-point k-mesh for the density and further k-points of its own for the field's response): 88 s on 16 vCPUs (AMD EPYC).", "phono3py and FourPhonon, phonon Boltzmann transport with three-phonon scattering and randomly sampled four-phonon processes, after a fit of force constants to given forces (7 atoms, 1,530 three-phonon q-points): 5.9 min on 16 vCPUs (Intel Xeon).", "Together these used 7.5 vCPU-hours."]}}